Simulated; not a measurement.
{"step": "MoCp2* → Mo(cyclo[CCHCHCHCH])(Cp)* + H*", "abbreviations": {"Cp": "cyclopentadienyl, C5H5"}, "face": "tetragonal MoSi₂(112)", "about": "Part of a network of reactions for the thermal atomic layer deposition of MoSi2 on itself. The slab was cut from the crystal at rev-vdW-DF2's lattice (a = 3.215, c = 7.867 Å), and is 8.3 Å thick, with its lowest 57% of atoms held and Si outermost. In rev-vdW-DF2 it had the lowest surface energy of 19 endings of 9 low-index faces that aren't polar, each in its smallest cell, at chemical potentials midway between those of the film's equilibria with its two neighbouring solids. In rev-vdW-DF2's tests of this slab with Cl, CO and an adatom, a finer k-mesh than the energies' moved an energy of adsorption by up to 0.02 eV (1.8%), a wider cell (where the site was the same) by 0.03 eV (2.3%), and more held layers by 0.09 eV (7.4%), where the percentages are of those energies' mean size. Its outer atoms shift off their symmetric places, in patterns that lie within 0.02 eV a cell of one another. The film is taken to be this form of the crystal, though it may grow in another, or be amorphous.", "method": "Plane-wave PAW DFT in our DFT code. rev-vdW-DF2 made the structures and vibrations, from starts that learned potentials proposed, and r²SCAN+rVV10, optB88-vdW and RPBE are single points on those structures. optB88-vdW is close kin to rev-vdW-DF2, so their agreement shows little, and RPBE has no dispersion, so it binds large fragments too weakly. A star marks what is adsorbed. Each fragment is alone in its cell on a clean face, where a film that grows is crowded and rough. Energies are electronic, with no zero-point energy unless they say so. The slab is Mo32Si80, with its lowest 64 atoms held, in a cell of 1.65 nm² by 27.5 Å, with a dipole correction. Its k-mesh is 2×2 shifted for structures and 2×2 shifted for energies, which are extrapolated from a Gaussian smearing of 0.2 eV. Each energy had a search for lower electronic states. rev-vdW-DF2's also tested for a magnet, and the other methods have spin only where it found one. Wavenumbers are with the slab held still, so by the reduced mass the stretch of a bond to one of its atoms is too low, by up to about half where that atom is much the lighter. Reactants and products are each at their lowest found, and apart, from runs that aren't among those timed here. Atoms count as bonded within 1.22 times the sum of their covalent radii plus 0.1 Å, and hollows of different stacking aren't told apart.", "search": "The learned potential PET-MAD began 18 scans and 40 guesses with the bonds half made, and refined the lowest, which it also tried at 24 other places. Another learned potential climbed from 32 copies of the lowest tops. DFT tried 2 of the lowest paths, and a lower one may exist. Moves between sites and conformers are taken to be faster than the step. One calculator jumped between all these structures, which is the likely cause of any warning on its trajectory's energy.", "known_errors": ["Against 15 barriers of small molecules on Ru, Rh, Ir and NiAl, derived from measurements (three are those of functionals that match molecular beams, one of them RPBE), the mean absolute error was 0.41 eV (46% of the mean size) in rev-vdW-DF2, 0.50 (55%) in r²SCAN+rVV10, 0.35 (39%) in optB88-vdW and 0.16 (18%) in RPBE. On average rev-vdW-DF2 put the 7 from the gas 0.56 eV (77%) too low, the 5 splittings on the surface 0.29 eV (31%) too low and the 3 recombinations 0.28 eV (22%) too high. In rev-vdW-DF2, 29 differences between them of over 0.2 eV (0.87 on average) were 58% off, and 86% had the right sign. So rev-vdW-DF2 missed our pass mark (0.2 eV and 25%, with differences under 50% off and 85% right in sign). RPBE met it. Trends between faces are barely tested. No measured case had a halogen, a precursor or a large ligand, or was on Mo or a silicide.", "In all 26 whole reactions that were checked against tabulated enthalpies (of metal halides, carbonyls and RuO₄), all four methods put the way from the gaseous precursor to the film too far uphill, by a mean 1.6 to 1.9 eV a molecule (47% to 57% of the mean size). Their spread doesn't show this error, and how it's shared among the steps is unknown.", "A random 162 steps were searched again on PET-MAD alone, about three times as hard and from another seed. In rev-vdW-DF2 its top was over 0.1 eV lower (about 14% of a typical barrier) in 24, and that much higher in 11. Only 10 of the lower ones were converged saddles that lead to the products, and those were at most 0.5 eV lower.", "As a test of the program alone, VASP made r²SCAN+rVV10 single points on the same structures for 1099 steps of smaller fragments without spin. Its barriers differed from our DFT code's by a mean 0.004 eV (0.6% of their mean size), and by at most 0.03."], "outcome": "The top is a saddle that was converged on DFT's forces, with a negative curvature along its mode. DFT relaxations from its two sides gave the structures before and after it. Those could stop at 0.05 eV/Å, so either may be a shelf and no true minimum.", "top_above_the_reactants_eV": {"rev-vdW-DF2": 1.37, "r²SCAN+rVV10": 1.44, "optB88-vdW": 1.49, "RPBE": 1.48, "range": "0.12 eV, 8% of their mean size (0.12 eV without RPBE)"}, "reaction_energy_eV": {"rev-vdW-DF2": -0.98, "r²SCAN+rVV10": -1.04, "optB88-vdW": -0.89, "RPBE": -0.94, "range": "0.15 eV, 16% of their mean size (0.15 eV without RPBE)", "signs": "agree"}, "rates": {"about": "By transition-state theory, at kT/h over the highest in free energy of the top and the two sides, with no tunnelling, diffusion or count of equivalent paths. Where two fragments meet, a constant is per site, and is to be multiplied by both coverages. The adsorbate's atoms vibrate harmonically on a rigid slab, with imaginary modes and those under 50 cm⁻¹ raised to that, which understates the entropy of what is loosely bound.", "°C": [200, 300, 400], "forward": {"rev-vdW-DF2_zero_point_change_to_the_top_eV": -0.19, "rev-vdW-DF2_prefactor_over_the_top_at_300_°C_per_s": "2.5e+12", "log10_rate_constant_per_s": {"rev-vdW-DF2": [-0.2, 2.0, 3.6], "r²SCAN+rVV10": [-0.9, 1.4, 3.1], "optB88-vdW": [-1.5, 1.0, 2.7], "RPBE": [-1.4, 1.1, 2.8], "range": [1.3, 1.0, 0.9], "range_without_RPBE": [1.3, 1.0, 0.9]}}, "backward": {"rev-vdW-DF2_zero_point_change_to_the_top_eV": -0.11, "rev-vdW-DF2_prefactor_over_the_top_at_300_°C_per_s": "3.0e+13", "log10_rate_constant_per_s": {"rev-vdW-DF2": [-10.5, -6.2, -3.2], "r²SCAN+rVV10": [-11.8, -7.3, -4.1], "optB88-vdW": [-10.8, -6.4, -3.4], "RPBE": [-11.1, -6.8, -3.7], "range": [1.3, 1.1, 0.9], "range_without_RPBE": [1.3, 1.1, 0.9]}}}, "in_rev-vdW-DF2": {"apart": {"MoCp2*": "Mo to 2 Mo and 5 Si; C to 1 Si (×2)", "Mo(cyclo[CCHCHCHCH])(Cp)*": "Mo to 2 Mo and 5 Si; C to 1 Si (×3)", "H*": "H to 1 Si"}, "along_the_path": {"before": {"eV_against_the_top_on_the_structures_mesh": -1.23, "parting_C14–H15_Å": 1.1, "bonded": "Mo to 2 Mo and 5 Si; C to 1 Si (×2)"}, "top": {"eV_against_the_top_on_the_structures_mesh": 0.0, "parting_C14–H15_Å": 1.62, "bonded": "Mo to 2 Mo and 5 Si; C to 1 Si (×2); C to 1 Mo and 1 Si; H to 1 Mo and 1 Si"}, "after": {"eV_against_the_top_on_the_structures_mesh": -0.05, "parting_C14–H15_Å": 1.99, "bonded": "Mo to 2 Mo and 5 Si; C to 1 Si (×2); C to 1 Mo and 1 Si; H to 1 Mo and 1 Si"}}, "at_the_top": {"bonds_to_the_slab_Å": {"Mo1–Si(s)": [2.42, 2.49, 2.57, 2.62, 2.63], "Mo1–Mo(s)": [3.07, 3.14], "C8–Si(s)": [2.06], "C12–Si(s)": [1.94], "C14–Si(s)": [2.19], "C14–Mo(s)": [2.28], "H15–Si(s)": [1.82], "H15–Mo(s)": [1.83]}, "own_bonds_Å": {"C2–C4": 1.43, "C4–C6": 1.38, "C6–C8": 1.45, "Mo1–C10": 2.47, "C2–C10": 1.4, "C8–C10": 1.48, "Mo1–C14": 2.33, "C12–C14": 1.52, "Mo1–C16": 2.37, "C14–C16": 1.43, "C16–C18": 1.46, "C12–C20": 1.47, "C18–C20": 1.36}, "bader_charge_e": -1.47, "bader_charges_e": {"Mo1": 0.43, "C2": -0.07, "C4": -0.04, "C6": -0.04, "C8": -0.44, "C10": -0.2, "C12": -0.55, "C14": -0.47, "C16": -0.18, "C18": -0.05, "C20": -0.05}, "work_function_eV": {"clean": 4.59, "with_it": 4.15}, "d_band_centre_of_the_bonded_atoms_when_clean_eV": -0.28, "largest_move_of_a_slab_atom_Å": 0.43, "wavenumbers_cm-1": "719i 66 86 107 113 126 144 189 197 202 217 231 252 291 302 367 565 569 597 602 623 697 709 735 747 783 795 801 808 826 843 861 896 900 926 953 989 995 1019 1055 1056 1084 1096 1137 1203 1229 1291 1293 1332 1370 1386 1473 1477 1502 2935 3041 3058 3059 3101 3104 3124 3125 3149", "structure_Å": "Mo1 0.00 0.00 0.73; C2 0.78 -1.63 2.97; H3 -0.24 -1.65 3.35; C4 1.61 -2.78 2.81; H5 1.30 -3.81 2.97; C6 2.87 -2.37 2.40; H7 3.71 -3.01 2.18; C8 2.85 -0.93 2.19; H9 3.74 -0.31 2.34; C10 1.51 -0.48 2.62; H11 1.27 0.55 2.90; C12 -1.70 2.52 1.77; H13 -2.48 3.28 1.61; C14 -1.98 1.13 1.23; H15 -3.40 1.28 0.47; C16 -1.75 0.22 2.31; H17 -2.12 -0.80 2.37; C18 -1.35 1.00 3.48; H19 -1.13 0.56 4.45; C20 -1.28 2.32 3.17; H21 -1.01 3.13 3.85; Si(s) 0.09 0.08 -1.76; Mo(s) -2.38 0.89 -1.00; Mo(s) 0.89 -2.35 -1.16; Si(s) -1.42 -1.62 -0.38; Si(s) 1.71 1.63 -0.43; Si(s) -0.58 2.45 0.19; Si(s) 2.45 -0.76 0.18; Si(s) -4.88 1.73 -0.49"}}, "notes": ["Whatever has over nine atoms other than H is in a wider cell than the rest. Each energy is taken against its own cell's clean slab."], "doubts": ["Some of these results are doubtful; see the notes after them."], "notes_on_the_results": {"doubts": ["Mo(cyclo[CCHCHCHCH])(Cp)* has a ring that lies on the slab, and holds its Mo by only one carbon, so it's well on the way to splitting."]}, "run_times": ["a search for a fragment's poses with the learned potential PET-MAD (133 atoms): 2,287 s on 16 vCPUs (Intel Xeon).", "a search for a step's saddles with the learned potential PET-MAD (133 atoms): 3,557 s on 16 vCPUs (Intel Xeon).", "rev-vdW-DF2 search for a saddle and its ends in our DFT code, with the learned potential PET-MAD choosing the steps (133 atoms): 1,100 s on 16 vCPUs (AMD EPYC).", "rev-vdW-DF2 relaxation of a slab in our DFT code (112 atoms): 64 s on 16 vCPUs (AMD EPYC).", "rev-vdW-DF2 single point on a slab in our DFT code, with a search for lower electronic states, 3 runs (112 to 133 atoms): 41 to 309 s each on 16 vCPUs (AMD EPYC).", "r²SCAN+rVV10 single point on a slab in our DFT code, with a search for lower electronic states, 2 runs (112 to 133 atoms): 120 to 266 s each on 16 vCPUs (AMD EPYC, Intel Xeon).", "optB88-vdW single point on a slab in our DFT code, with a search for lower electronic states, 2 runs (112 to 133 atoms): 40 to 61 s each on 16 vCPUs (AMD EPYC, Intel Xeon).", "RPBE single point on a slab in our DFT code, with a search for lower electronic states, 2 runs (112 to 133 atoms): 28 to 36 s each on 16 vCPUs (AMD EPYC).", "searches for saddles and their ends with a learned potential, and not DFT (133 atoms): 28 s on one shared H100.", "rev-vdW-DF2 force constants of an adsorbate by finite differences in our DFT code, 4 runs (133 atoms): 612 to 1,204 s each on 16 vCPUs (AMD EPYC, Intel Xeon)."]}